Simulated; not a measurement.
{"formula": "La5Sc4Si4", "space_group": "I4/m", "property": "a calculation that gave no result", "of": {"calculation": "magnetocrystalline anisotropy", "settings": {"functional": "r2SCAN", "self-consistent": false}}, "method": {"name": "magnetocrystalline anisotropy, for the crystal as relaxed in r²SCAN", "program": "dft"}, "notes": ["The remaining notes are on the crystal's structure and ground state.", "r²SCAN can give a metal moments that are too large, or that the real one lacks, and can choose the wrong order."], "caution": "The crystal's structure or ground state is in some doubt; see the notes after the results.", "structure": {"cell": {"a": 12.684, "c": 4.301}, "sites": [["La", "2a", 0, 0, 0], ["La", "8h", 0.2974, 0.3659, 0], ["Sc", "8h", 0.1014, 0.586, 0], ["Si", "8h", 0.0553, 0.2546, 0]], "relaxed_in": "r²SCAN", "starting_structure": "a calculated one from the Alexandria database"}, "ground_state": {"method": "r²SCAN", "program": "dft", "energy_above_hull_meV_per_atom": 60, "magnetic_order": "antiferromagnetic", "kind_of_order_is_decided_in_this_method": false}, "notes_on_the_results": {"notes": ["The anisotropy is not settled, since the spins' response to spin–orbit coupling could not be solved.", "The remaining notes are on the crystal's structure and ground state.", "The magnetic order is undecided, since the lowest states are too close to rank with confidence.", "In its magnetic order, a distortion strains the crystal by up to 0.8% and shifts atoms by up to 0.02 Å, which is averaged out in the structure that is given."]}, "run_times": {"this_calculation": ["r²SCAN single point with force-theorem magnetic anisotropy, stopped by an error (13 atoms, 135 k-points, spin-polarised): 6.5 min on 16 vCPUs (Intel Xeon)."]}}